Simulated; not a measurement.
{"formula": "VPd8", "space_group": "I4/mmm", "property": "relaxed structure and formation energy", "method": {"name": "r²SCAN", "program": "dft", "known_error": "On magnetic metals in our tests, it missed measured formation enthalpies by 0.08 eV per atom and volumes by 2% on average. Its competing phases and elements may have used any of our builds. Put on one zero, their energies agreed within 0.13 meV per atom in nine of ten, but about one magnetic run in fifty ended in another state."}, "notes": ["A learned potential took the relaxation's first steps, and DFT finished it. No distortion of lower symmetry was looked for, except any that an order of spins or orbitals brings, so the crystal may be unstable against one.", "The hull is built from a list of measured and predicted phases of these elements, in the same method. Most of those were relaxed by a learned potential and then loosely by DFT, which in a few left the potential's cell as it was.", "In our tests the cohesive energies of 22 transition metals missed by 0.4 eV per atom on average, and a compound carries its elements' errors in proportion.", "The states at the Fermi level are averaged over about 0.1 eV.", "A label such as Pd1 counts that element's sites, in the structure's order.", "The formation energy is relative to bcc V and fcc Pd (ferromagnetic in r²SCAN, unlike the real metal; the moments lower that metal by about 10 meV per Pd atom).", "Our list of phases has no other structure of this formula, so none was compared.", "r²SCAN can give a metal moments that are too large, or that the real one lacks, and can choose the wrong order."], "caution": "Some of these results are doubtful; see the notes after them.", "values": {"formation_energy_eV_per_atom": -0.174, "energy_above_hull_meV_per_atom": 0, "cohesive_energy_eV_per_atom": 4.34, "band_gap_eV": 0.0, "states_at_fermi_level_per_eV_per_atom": 1.02, "unenhanced_sommerfeld_coefficient_mJ_per_K2_per_mol_of_atoms": 2.4, "density_g_per_cm3": 11.36, "volume_Å3_per_atom": 14.65, "magnetic_order": "antiferromagnetic", "kind_of_order_is_decided_in_this_method": false, "net_moment_μB_per_formula_unit": 0.0, "dimensions_of_bonding": 3, "is_polar": false, "nearest_neighbours_Å": {"Pd–Pd": 2.68, "V–Pd": 2.71}, "neighbours": {"V": "12 Pd at 2.71 Å [cuboctahedron]", "Pd1": "10 Pd at 2.68 to 2.82 Å and 2 V at 2.71 Å [cuboctahedron]", "Pd2": "1 V at 2.71 Å and 11 Pd at 2.72 to 2.83 Å [cuboctahedron]"}, "shortest_distances_of_other_pairs_Å": {"V–V": 3.87}, "lowest_mixture_of_other_formulas": [{"formula": "VPd11", "space_group": "Cmmm", "share_of_atoms": 0.667, "formation_energy_eV_per_atom": -0.13, "structure_is_by_analogy": true}, {"formula": "VPd5", "space_group": "Cmmm", "share_of_atoms": 0.333, "formation_energy_eV_per_atom": -0.224, "structure_is_from": "Alexandria"}], "energy_above_that_mixture_meV_per_atom": -12}, "structure": {"cell": {"a": 8.26, "c": 3.865}, "sites": [["V", "2a", 0, 0, 0], ["Pd", "8h", 0.3379, 0.3379, 0], ["Pd", "8i", 0.3287, 0, 0]], "relaxed_in": "r²SCAN", "before_relaxation": {"source": "a calculated one from the Alexandria database", "space_group": "I4/mmm", "cell": {"a": 8.331, "c": 3.896}, "sites": [["V", "2a", 0, 0, 0], ["Pd", "8h", 0.3384, 0.3384, 0], ["Pd", "8i", 0.3281, 0, 0]]}}, "notes_on_the_results": {"notes": ["The relaxed crystal is itself among the listed phases, one built by analogy with a form of VPt₈.", "The magnetic order is undecided, since the lowest states are too close to rank with confidence."]}, "run_times": {"relaxation_and_ground_state": ["The learned potential PET-OMat, first guess at the structure, which DFT may not use (9 atoms): 7 s on 4 vCPUs (AMD EPYC).", "r²SCAN single point, 8 runs (9 atoms): from 11 s (320 k-points, light settings) to 60 s (648 k-points, spin-polarised) on 4 vCPUs, summing to 4.1 min.", "r²SCAN single point, 4 runs (18 atoms, spin-polarised): from 13 s (160 k-points, light settings) to 29 s (324 k-points) on 16 vCPUs (AMD EPYC), summing to 87 s.", "r²SCAN relaxation, 3 runs (spin-polarised, 5 steps): from 16 s (9 atoms, 320 k-points) to 34 s (18 atoms, 144 k-points) on 16 vCPUs (AMD EPYC), summing to 68 s.", "r²SCAN relaxation (9 atoms, 320 k-points, 5 steps): 29 s on 4 vCPUs (Intel Xeon).", "r²SCAN single point with band energies (18 atoms, 324 k-points, bands at 222 k-points, spin-polarised): 80 s on 16 vCPUs (AMD EPYC).", "Together these used 81 vCPU-minutes."]}}